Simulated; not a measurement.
{"formula": "LaV0.25Fe0.75O3", "space_group": "Pnma", "property": "random alloy", "of": {"alloy": "LaV1-xFexO3", "x": 0.75}, "method": {"name": "r²SCAN+U (U = 2.5 eV on Fe and 1 eV on V) on a special quasirandom cell of 80 atoms, at 0 K and without the entropy of mixing; the gap is HSE06's without spin–orbit coupling, from that cell's highest filled level to its lowest empty one", "program": "The DFT code, and icet 4.0 for the arrangement", "known_error": "In our tests on 44 magnetic insulators of 3d metals, HSE06 missed the measured gap, mostly an edge of absorption, by 0.7 eV on average, and was usually too wide."}, "notes": ["The gap is that of one small arrangement, whose outermost levels may lie on a few atoms, so it can differ in a larger cell.", "In our tests two codes' mixing energies differed by up to 1.3 meV per atom, which here would be 0.03 eV in the interaction parameter.", "r²SCAN+U can choose the wrong magnetic order for an end member, or give one to a crystal that really has none.", "The cell holds only 4 V atoms, so it is a rough stand-in for a random alloy.", "The distances are means over each shared site's 6 nearest atoms.", "The formation energy is relative to double hcp La, Fe's fitted energy, V's fitted energy and O₂'s fitted energy."], "structure": {"cell": {"a": 5.574, "b": 7.896, "c": 5.547}, "sites": [["La", "4c", 0.0336, 0.25, 0.4934], [{"V": 0.25, "Fe": 0.75}, "4a", 0, 0, 0], ["O", "4c", 0.4839, 0.25, 0.5767], ["O", "8d", 0.2144, 0.5407, 0.7155]], "relaxed_in": "r²SCAN+U", "starting_structure": "one between the relaxed LaVO3 and LaFeO3, both begun in the structure of LaVO3, which is a measured one from the Crystallography Open Database"}, "values": {"band_gap_eV": 2.19, "mixing_energy_meV_per_atom": 3.3, "interaction_parameter_eV_per_shared_site": 0.087, "formation_energy_eV_per_atom": -2.949, "net_spin_moment_μB_per_atom": 0.0, "mean_sizes_of_spin_moments_in_atomic_spheres_μB": {"Fe": 3.92, "V": 1.41}, "density_g_per_cm3": 6.57, "volume_Å3_per_atom": 12.21, "volume_above_vegards_law_percent": 0.1, "mean_nearest_neighbour_distances_Å": {"V–O": 2.01, "Fe–O": 2.02}}, "ground_state": {"method": "r²SCAN+U", "program": "dft", "energy_above_hull_meV_per_atom": 3}, "notes_on_the_results": {"notes": ["The cell's spins were started in the antiferromagnetic order that was found for LaFeO3, with its ions' orbitals filled as in the end members. No other start was tried, so a lower state may exist, and a real alloy's spins may be disordered. The mixing energy is taken from each end member's own lowest state, which for LaVO3 is antiferromagnetic.", "The structure is the supercell's average, in LaVO3's symmetry, and the atoms lie up to 0.05 Å from its sites. A learned potential took the relaxation's first steps, and DFT finished it."]}, "run_times": {"this_property": ["r²SCAN+U single point, 28 runs: from 9 s (20 atoms, 36 k-points, light settings) to 75 s (20 atoms, 36 k-points, spin-polarised) on 4 vCPUs, summing to 15 min.", "r²SCAN+U single point, 24 runs (spin-polarised): from 8 s (20 atoms, 36 k-points, light settings) to 10 min (80 atoms, 48 k-points) on 16 vCPUs, summing to 18 min.", "r²SCAN+U search for the lowest filling of the orbitals, 4 runs (20 atoms, spin-polarised, light settings): from 29 s (12 k-points) to 5.2 min (18 k-points) on 4 vCPUs, summing to 9.4 min.", "r²SCAN+U relaxation, 4 runs (20 atoms, 36 k-points, spin-polarised): from 51 s (5 steps) to 4.1 min (14 steps) on 4 vCPUs (Intel Xeon), summing to 7.8 min.", "r²SCAN+U relaxation, 2 runs (20 atoms, 150 k-points, spin-polarised, 2 steps): 4 to 8 s each on one H100 GPU.", "r²SCAN+U relaxation, 5 runs (spin-polarised): from 13 s (20 atoms, 36 k-points, 5 steps) to 3.4 min (80 atoms, 12 k-points, 3 steps) on 16 vCPUs (AMD EPYC), summing to 4.6 min.", "r²SCAN+U single point with band energies, 5 runs (spin-polarised): from 28 s (20 atoms, 150 k-points, bands at 48 k-points) to 17 min (80 atoms, 48 k-points, bands at 80 k-points) on 16 vCPUs, summing to 33 min.", "r²SCAN+U single point with band energies, 2 runs (20 atoms, 150 k-points, spin-polarised): 47 s (bands at 30 k-points) and 94 s (bands at 52 k-points) on 4 vCPUs.", "The learned potential PET-OMat, first guess at the structure, which DFT may not use (20 atoms): 10 s on 4 vCPUs (AMD EPYC).", "The learned potential PET-OMat, relaxations of the shaken end members, with the choice of their supercell (80 atoms): 32 s on 4 vCPUs (Intel Xeon).", "icet and the learned potential PET-OMat, search for a special quasirandom structure, and its relaxation to start DFT from (80 atoms): 22 s on 4 vCPUs (Intel Xeon).", "r²SCAN+U relaxation, unconverged, 2 runs (80 atoms, 12 k-points, spin-polarised): 15 min (7 steps) and 19 min (6 steps) on 16 vCPUs (AMD EPYC).", "HSE06 single point with band energies (80 atoms, 8 k-points, bands at 1 k-point, spin-polarised): 11 min on 32 vCPUs (AMD EPYC).", "Together these used 32 vCPU-hours and 13 s of an H100.", "Its runs, timed or not, include those on its pure end members."]}}